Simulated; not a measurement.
{"material": "amorphous SiO₂/largely crystalline HfO₂ with an oxide layer of 75% Be and 25% Li", "family": "dipole layers between amorphous silica and largely crystalline hafnia", "design": {"dopant": "Li", "codopant": "Be", "share": 75}, "added_cations_1e14_per_cm2": {"Be": 5.44, "Li": 1.81}, "method": "Learned potentials made this structure. NEP89 quenched the two films, and PET-MAD relaxed them, and then, with every mass set to 25 u, melted the middle of the stack at 5000 K, held it at 3200 K for 4.5 ps, cooled it to 1400 K in 9 ps and then to 100 K, and relaxed it. r²SCAN at 500 eV (PAW, Γ point, dipole correction) then relaxed it for up to 12 steps, towards 0.12 eV/Å. Atoms tagged 0 stayed where the potentials put them, and those tagged 2 moved as one body. The undoped stacks' and crystalline oxides' values were calculated beforehand in the DFT code, with the same PAW files. A threshold shift is the vacuum step of a blank, which is the same stack with a layer of HfO₂, less this stack's.", "check_against_measurements": "This method missed its check: for six elements, differences between mean shifts were 0.32 V off, where 0.25 was allowed and predicting no change gives 0.44. That supports a large change's direction, and not its size. The other quantities are unchecked. No measured shift was compared for Be. No measured shift was compared for Li.", "limits": "There is no silicon channel, gate metal or fixed charge, and the layer was put at the interface by hand. The potentials have no explicit long-range electrostatics. PET-MAD's energies favour large dipoles more than r²SCAN's do, so it probably exaggerates differences between layers. The slab's free faces can set its gap. The melt's height is fixed by an assumed volume for each oxide, which the added thickness mostly repeats.", "note": "This is one small glass. Its step scatters from glass to glass by 0.6 to 1.2 V, depending on the layer, so only the mean of many is a prediction. A state's shares are as the DFT code divides it among the atoms, and another division would give other shares.", "zero_of_the_shifts": "The blank only adds HfO₂ to HfO₂, which should shift nothing, yet its vacuum step lies 0.26 ± 0.05 V from that of the stack with no layer, for an unknown cause. So the zero of these shifts is unsure by about that much, and those from the blank were mostly more negative than the measured ones. This layer's mean shift is negative from the blank and positive from the stack with no layer, so the calculation doesn't show which way it moves a threshold.", "threshold_shift_of_all_cells_V": {"mean": -0.21, "standard_error": 0.079, "cells": 128, "mean_from_the_stack_with_no_layer": 0.055}, "r2SCAN": {"vacuum_step_hafnia_less_silica_eV": -0.153, "slab_gap_eV": 4.455, "highest_filled_state_shares": {"O": 0.94, "Si": 0.03, "Hf": 0.01, "Li": 0.01, "Be": 0.02}, "lowest_empty_state_shares": {"O": 0.4, "Si": 0.0, "Hf": 0.6, "Li": 0.0, "Be": 0.0}, "threshold_shift_V": -1.743, "largest_force_left_eV_per_angstrom": 0.087, "dopants": {"Be": {"effective_coordination_number": 2.9, "oxygen_bond_angstrom": 1.547, "share_of_its_oxygens_on_Si": 0.81, "share_of_its_oxygens_on_Hf": 0.38}, "Li": {"effective_coordination_number": 4.06, "oxygen_bond_angstrom": 2.018, "share_of_its_oxygens_on_Si": 0.89, "share_of_its_oxygens_on_Hf": 0.33}}, "Si_O_Si_bridges": 40, "oxygens_on_one_Si": 16, "O_O_bonds": 0}, "structure_from_the_learned_potentials": {"cell_angstrom": [10.5, 10.5, 28.0], "elements": "O O O O Si Si O Si Si Si Si O O Si O O O O Si O O O Si O O O Si Si O Si Si Si Si O O O O Si O O O Si O Si O O O O Si O O O O O O Si Si O Si O O O O O Si O O O O Si O O Hf O O O O O O O O O O O O O O Hf O Hf O Hf O O Hf O O O O O Hf Hf O Hf O O O O O Hf O Hf Hf Hf O Hf O Hf O Hf O O O O O O Hf Hf Hf O Hf O O O Hf Hf Hf O O O O Hf Hf O Li O Li Be O Be O O Be O Be O Be O Be", "tags": "111001101011111101001001001001000101011101111011100000110100111010100101112111121122211222112212121121212222222112221212121211122212112121121112111111111111111", "positions_angstrom": [[8.567, 6.156, 15.238], [9.24, 7.343, 11.252], [1.902, 9.369, 15.017], [1.158, 9.436, 7.475], [10.282, 9.322, 8.281], [7.833, 9.233, 13.687], [7.013, 8.147, 12.651], [3.871, 9.848, 6.789], [1.401, 3.756, 14.405], [7.702, 5.45, 6.741], [3.676, 0.289, 9.673], [4.764, 7.162, 11.388], [0.966, 5.808, 11.138], [1.582, 10.068, 13.628], [8.228, 0.062, 12.869], [0.877, 3.21, 10.443], [6.388, 6.367, 6.542], [2.811, 0.528, 13.115], [8.786, 3.986, 9.134], [4.925, 8.612, 6.619], [10.112, 4.914, 9.178], [4.45, 1.598, 9.111], [5.206, 7.167, 7.302], [0.132, 0.96, 11.516], [5.641, 7.363, 8.867], [8.546, 9.056, 5.701], [10.15, 5.898, 14.877], [4.771, 2.083, 7.597], [7.656, 3.997, 6.006], [1.045, 4.757, 9.923], [1.164, 9.407, 5.863], [3.706, 4.853, 8.197], [9.131, 0.048, 6.104], [4.767, 5.055, 9.473], [3.899, 6.18, 7.262], [8.166, 3.394, 10.462], [9.299, 10.493, 7.734], [0.459, 2.545, 11.846], [6.865, 3.48, 12.735], [10.405, 4.305, 14.674], [9.624, 7.906, 7.821], [0.946, 10.17, 10.912], [0.187, 6.565, 13.487], [8.281, 3.672, 12.064], [4.486, 10.476, 11.024], [0.422, 7.996, 5.455], [2.138, 0.434, 10.161], [7.039, 6.218, 10.679], [5.496, 6.398, 10.191], [3.931, 3.467, 7.366], [6.352, 2.299, 7.465], [4.395, 0.877, 6.554], [0.125, 0.099, 5.398], [2.744, 9.601, 5.604], [9.084, 5.037, 12.238], [4.341, 0.144, 12.659], [9.46, 7.758, 6.185], [5.299, 1.338, 13.248], [7.792, 2.586, 6.812], [8.871, 6.288, 5.965], [9.158, 8.545, 14.269], [9.434, 2.582, 12.572], [8.443, 0.689, 16.969], [8.246, 1.367, 5.822], [5.931, 2.749, 13.873], [8.867, 2.793, 8.023], [1.49, 3.188, 12.875], [2.251, 5.004, 8.896], [7.91, 5.144, 8.346], [10.155, 6.274, 12.013], [3.472, 9.816, 8.377], [0.021, 9.388, 9.854], [1.969, 2.385, 17.408], [3.074, 7.652, 16.999], [1.505, 9.441, 22.6], [1.221, 9.265, 12.225], [5.809, 5.937, 18.766], [8.496, 2.391, 18.931], [5.79, 2.443, 18.633], [6.748, 5.943, 22.602], [8.48, 9.457, 18.959], [0.499, 2.3, 18.796], [1.82, 7.691, 20.783], [9.563, 9.446, 22.55], [9.559, 5.95, 22.557], [0.261, 0.567, 13.971], [0.667, 0.75, 16.79], [5.6, 0.693, 22.171], [4.35, 4.2, 20.59], [8.192, 5.946, 21.08], [6.953, 9.482, 15.046], [4.623, 7.638, 18.435], [4.35, 0.693, 20.585], [7.076, 4.195, 20.787], [7.269, 5.881, 17.188], [7.075, 0.694, 20.786], [3.249, 5.867, 18.874], [4.306, 5.953, 22.548], [8.48, 5.959, 18.871], [1.637, 2.401, 15.277], [5.604, 4.195, 22.174], [4.641, 0.668, 18.48], [7.074, 7.695, 20.789], [4.748, 4.209, 18.502], [1.823, 0.693, 20.782], [9.602, 0.695, 20.596], [9.562, 2.444, 22.551], [6.749, 9.445, 22.602], [1.82, 4.197, 20.777], [2.938, 9.442, 21.066], [4.307, 9.446, 22.54], [9.764, 0.639, 18.443], [2.122, 9.497, 17.032], [0.357, 0.693, 22.177], [9.601, 4.197, 20.597], [5.6, 7.694, 22.175], [3.229, 0.707, 16.998], [0.358, 4.194, 22.178], [6.065, 7.573, 16.913], [0.355, 7.692, 22.181], [0.915, 4.097, 17.17], [1.504, 5.94, 22.601], [3.221, 9.454, 18.889], [1.505, 2.447, 22.594], [5.726, 9.396, 18.661], [3.273, 2.467, 18.957], [7.202, 2.445, 17.094], [2.94, 5.945, 21.069], [8.19, 9.445, 21.079], [4.307, 2.446, 22.539], [9.886, 4.119, 18.51], [6.749, 2.444, 22.598], [8.607, 7.942, 16.94], [4.746, 3.686, 14.34], [8.192, 2.444, 21.077], [9.817, 7.667, 18.54], [2.939, 2.446, 21.064], [5.915, 0.661, 16.887], [0.515, 9.247, 18.251], [9.602, 7.692, 20.596], [0.553, 6.078, 18.615], [2.011, 5.812, 17.148], [7.115, 9.476, 17.127], [4.349, 7.693, 20.587], [5.921, 0.488, 14.986], [2.446, 4.899, 14.85], [8.581, 6.731, 9.471], [5.389, 8.119, 12.424], [3.469, 4.11, 16.886], [9.503, 0.822, 12.932], [6.901, 2.277, 15.066], [4.738, 9.228, 13.242], [0.645, 1.206, 15.326], [0.487, 6.651, 16.05], [7.73, 7.211, 11.637], [8.572, 4.084, 17.035], [8.796, 7.701, 15.431], [6.092, 4.291, 16.888], [3.792, 4.236, 15.316]]}, "structure_after_r2SCAN": {"cell_angstrom": [10.5, 10.5, 28.0], "elements": "O O O O Si Si O Si Si Si Si O O Si O O O O Si O O O Si O O O Si Si O Si Si Si Si O O O O Si O O O Si O Si O O O O Si O O O O O O Si Si O Si O O O O O Si O O O O Si O O Hf O O O O O O O O O O O O O O Hf O Hf O Hf O O Hf O O O O O Hf Hf O Hf O O O O O Hf O Hf Hf Hf O Hf O Hf O Hf O O O O O O Hf Hf Hf O Hf O O O Hf Hf Hf O O O O Hf Hf O Li O Li Be O Be O O Be O Be O Be O Be", "tags": "111001101011111101001001001001000101011101111011100000110100111010100101112111121122211222112212121121212222222112221212121211122212112121121112111111111111111", "positions_angstrom": [[8.705, 5.787, 15.258], [9.38, 7.205, 11.361], [2.064, 9.051, 14.982], [1.158, 9.436, 7.475], [10.282, 9.322, 8.281], [7.979, 8.948, 13.758], [7.127, 7.918, 12.702], [3.871, 9.848, 6.789], [1.543, 3.402, 14.445], [7.702, 5.45, 6.741], [3.734, 0.255, 9.688], [4.866, 7.004, 11.419], [1.038, 5.641, 11.204], [1.727, 9.791, 13.618], [8.373, -0.203, 12.967], [0.902, 3.095, 10.434], [6.388, 6.367, 6.542], [2.928, 0.288, 13.11], [8.786, 3.986, 9.134], [4.925, 8.612, 6.619], [10.137, 4.878, 9.208], [4.45, 1.598, 9.111], [5.206, 7.167, 7.302], [0.204, 0.779, 11.553], [5.641, 7.363, 8.867], [8.546, 9.056, 5.701], [10.295, 5.531, 14.956], [4.771, 2.083, 7.597], [7.656, 3.997, 6.006], [1.074, 4.659, 9.943], [1.164, 9.407, 5.863], [3.706, 4.853, 8.197], [9.131, 0.048, 6.104], [4.816, 5.026, 9.427], [3.899, 6.18, 7.262], [8.212, 3.362, 10.473], [9.299, 10.493, 7.734], [0.535, 2.373, 11.833], [6.992, 3.258, 12.801], [10.546, 3.943, 14.72], [9.624, 7.906, 7.821], [1.034, 10.017, 10.924], [0.358, 6.25, 13.596], [8.371, 3.526, 12.092], [4.582, 10.373, 10.996], [0.422, 7.996, 5.455], [2.204, 0.352, 10.213], [7.151, 6.187, 10.593], [5.583, 6.343, 10.161], [3.931, 3.467, 7.366], [6.352, 2.299, 7.465], [4.395, 0.877, 6.554], [0.125, 0.099, 5.398], [2.744, 9.601, 5.604], [9.124, 4.913, 12.316], [4.464, -0.048, 12.646], [9.46, 7.758, 6.185], [5.431, 1.116, 13.25], [7.792, 2.586, 6.812], [8.871, 6.288, 5.965], [9.282, 8.197, 14.306], [9.524, 2.428, 12.544], [8.634, 0.278, 17.016], [8.246, 1.367, 5.822], [6.095, 2.474, 13.936], [8.867, 2.793, 8.023], [1.607, 2.917, 12.877], [2.251, 5.004, 8.896], [7.91, 5.144, 8.346], [10.256, 6.105, 12.127], [3.472, 9.816, 8.377], [0.066, 9.31, 9.847], [2.159, 1.977, 17.446], [3.245, 7.233, 17.018], [1.733, 9.002, 22.644], [1.33, 9.048, 12.183], [6.003, 5.526, 18.815], [8.705, 1.968, 18.963], [5.993, 2.03, 18.698], [6.975, 5.504, 22.647], [8.695, 9.029, 18.999], [0.708, 1.873, 18.842], [2.047, 7.251, 20.827], [9.79, 9.007, 22.594], [9.787, 5.511, 22.602], [0.394, 0.265, 13.994], [0.85, 0.354, 16.813], [5.828, 0.254, 22.215], [4.577, 3.761, 20.634], [8.419, 5.507, 21.125], [7.094, 9.136, 15.114], [4.803, 7.233, 18.473], [4.577, 0.254, 20.629], [7.303, 3.756, 20.831], [7.436, 5.47, 17.26], [7.302, 0.255, 20.831], [3.455, 5.444, 18.913], [4.533, 5.514, 22.592], [8.684, 5.548, 18.909], [1.799, 2.037, 15.293], [5.831, 3.755, 22.219], [4.821, 0.254, 18.525], [7.301, 7.256, 20.833], [4.935, 3.788, 18.547], [2.05, 0.254, 20.827], [9.83, 0.255, 20.641], [9.789, 2.005, 22.596], [6.976, 9.006, 22.647], [2.048, 3.758, 20.821], [3.165, 9.003, 21.111], [4.534, 9.006, 22.584], [9.969, 0.218, 18.479], [2.309, 9.081, 17.025], [0.585, 0.253, 22.222], [9.829, 3.758, 20.642], [5.827, 7.255, 22.219], [3.409, 0.287, 17.029], [0.585, 3.754, 22.222], [6.235, 7.172, 16.962], [0.583, 7.252, 22.225], [1.092, 3.685, 17.223], [1.732, 5.5, 22.645], [3.419, 9.022, 18.901], [1.732, 2.007, 22.638], [5.925, 8.985, 18.724], [3.474, 2.041, 18.989], [7.388, 2.038, 17.16], [3.168, 5.505, 21.114], [8.417, 9.006, 21.123], [4.535, 2.006, 22.583], [10.078, 3.7, 18.558], [6.976, 2.005, 22.643], [8.774, 7.543, 16.972], [4.928, 3.422, 14.412], [8.42, 2.005, 21.121], [10.01, 7.244, 18.564], [3.166, 2.007, 21.109], [6.1, 0.269, 16.95], [0.716, 8.817, 18.249], [9.83, 7.252, 20.641], [0.761, 5.658, 18.701], [2.181, 5.404, 17.222], [7.301, 9.078, 17.202], [4.577, 7.254, 20.631], [6.069, 0.152, 15.046], [2.584, 4.537, 14.907], [8.782, 6.707, 9.501], [5.522, 7.907, 12.474], [3.637, 3.694, 16.929], [9.644, 0.56, 12.98], [7.052, 1.924, 15.106], [4.866, 9.042, 13.227], [0.815, 0.835, 15.367], [0.613, 6.248, 16.167], [7.853, 7.048, 11.657], [8.757, 3.693, 17.088], [8.891, 7.333, 15.453], [6.272, 3.875, 16.949], [3.925, 3.883, 15.375]]}, "run_times": ["melt and quench of 2 cells with the learned potential PET-MAD, 64 runs (159 atoms): 2,230 to 5,603 s each on 4 vCPUs (AMD EPYC, Intel Xeon).", "r²SCAN relaxation, 128 runs (159 atoms): 107 to 1,411 s each on 16 vCPUs (AMD EPYC, Intel Xeon).", "HSE06 single point, 4 runs (159 atoms): 487 to 757 s each on 16 vCPUs (AMD EPYC, Intel Xeon)."]}